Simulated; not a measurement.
{"formula": "Ti3TaN4", "space_group": "Pm-3m", "property": "phonon spectrum", "method": {"name": "harmonic phonons by finite displacements in r²SCAN", "program": "The DFT code for the forces and phonopy 4.13 for the interpolation, with our own scripts for the force constants and sums", "known_error": "In our tests on crystals that r²SCAN makes metals without moments, the entropy at 298 K was typically 2% from the measured one and at worst 13% too low (13 crystals), the highest optical frequency at Γ, without any longitudinal shift, typically 4% and at worst 14% (14), and the zone's boundary wasn't tested."}, "notes": ["The force constants are from frozen waves at 5 distinct wavevectors, on a superlattice that is at least 12 Å across.", "The electrons are smeared by 0.15 eV, which weakens any anomaly that comes from the Fermi surface.", "The sums over the modes are given whether or not the crystal survives to each temperature, and leave out anharmonicity, thermal expansion and the electrons' part.", "The k-points can move a metal's low modes far: in our tests a denser mesh raised one by half in one metal, and made a large imaginary one real in another.", "An instability that the Fermi surface causes between the calculated wavevectors could be missed, as could a weak one to a uniform strain.", "The Debye temperature is that of a Debye spectrum with the same mean frequency, and can lie far from the usual one, which rests on the sound waves.", "The dispersion's lines are in the reciprocal axes of the conventional cell, and run from Γ up to the wave that doubles the primitive cell. A point with * is interpolated, which is least sure for the lowest branches, and can make a real mode imaginary.", "The values leave out spin–orbit coupling."], "structure": {"cell": {"a": 4.28}, "sites": [["Ti", "3c", 0, 0.5, 0.5], ["Ta", "1a", 0, 0, 0], ["N", "1b", 0.5, 0.5, 0.5], ["N", "3d", 0.5, 0, 0]], "relaxed_in": "r²SCAN", "starting_structure": "an ordered model of a disordered alloy, made by putting other elements into a structure from the Materials Project or the Crystallography Open Database and relaxing it with the learned potential PET-OMat"}, "values": {"has_imaginary_modes": false, "highest_frequency_cm-1": 651, "optical_frequencies_at_gamma_cm-1": [168, 168, 168, 237, 237, 237, 255, 255, 255, 495, 495, 495, 526, 526, 526, 528, 528, 528, 568, 568, 568], "frequencies_at_zone_boundary_cm-1": {"R": [118, 118, 118, 159, 159, 180, 180, 180, 201, 201, 201, 225, 504, 504, 504, 526, 526, 526, 550, 550, 550, 638, 638, 638], "M": [118, 122, 122, 136, 172, 172, 187, 194, 207, 235, 243, 243, 482, 499, 499, 513, 513, 522, 528, 540, 550, 550, 640, 646], "X": [119, 119, 143, 190, 190, 192, 208, 228, 228, 235, 260, 260, 495, 495, 512, 512, 516, 516, 519, 544, 545, 554, 554, 651]}, "dispersion_cm-1": {"(ζ, 0, 0)": {"ζ = 0": [0, 0, 0, 168, 168, 168, 237, 237, 237, 255, 255, 255, 495, 495, 495, 526, 526, 526, 528, 528, 528, 568, 568, 568], "ζ = 1/8*": [61, 61, 80, 163, 168, 168, 227, 239, 239, 242, 254, 254, 497, 497, 503, 524, 524, 528, 528, 533, 534, 566, 566, 581], "ζ = 1/4*": [100, 100, 119, 171, 171, 180, 209, 213, 237, 237, 258, 258, 498, 498, 515, 519, 519, 524, 524, 543, 545, 562, 562, 612], "ζ = 3/8*": [115, 115, 133, 183, 183, 192, 205, 221, 230, 230, 261, 261, 496, 496, 514, 514, 519, 519, 519, 546, 547, 557, 557, 641], "ζ = 1/2": [119, 119, 143, 190, 190, 192, 208, 228, 228, 235, 260, 260, 495, 495, 512, 512, 516, 516, 519, 544, 545, 554, 554, 651]}, "(ζ, ζ, 0)": {"ζ = 0": [0, 0, 0, 168, 168, 168, 237, 237, 237, 255, 255, 255, 495, 495, 495, 526, 526, 526, 528, 528, 528, 568, 568, 568], "ζ = 1/8*": [69, 85, 109, 155, 169, 174, 224, 232, 235, 242, 246, 252, 498, 504, 505, 523, 527, 530, 532, 533, 534, 564, 579, 580], "ζ = 1/4*": [101, 114, 124, 142, 189, 193, 197, 206, 219, 230, 246, 249, 499, 511, 514, 515, 519, 534, 537, 542, 544, 556, 610, 610], "ζ = 3/8*": [113, 115, 130, 140, 159, 188, 189, 198, 221, 228, 240, 247, 488, 502, 506, 515, 516, 530, 531, 546, 549, 549, 633, 637], "ζ = 1/2": [118, 122, 122, 136, 172, 172, 187, 194, 207, 235, 243, 243, 482, 499, 499, 513, 513, 522, 528, 540, 550, 550, 640, 646]}, "(ζ, ζ, ζ)": {"ζ = 0": [0, 0, 0, 168, 168, 168, 237, 237, 237, 255, 255, 255, 495, 495, 495, 526, 526, 526, 528, 528, 528, 568, 568, 568], "ζ = 1/8*": [87, 87, 124, 156, 156, 191, 221, 231, 231, 238, 238, 246, 505, 505, 506, 527, 530, 530, 532, 532, 533, 578, 578, 579], "ζ = 1/4": [93, 93, 109, 157, 157, 182, 186, 186, 223, 223, 223, 260, 512, 515, 515, 532, 532, 532, 539, 539, 539, 608, 608, 610], "ζ = 3/8*": [107, 107, 109, 161, 161, 168, 171, 171, 201, 201, 210, 246, 507, 510, 510, 529, 529, 533, 544, 546, 546, 631, 631, 632], "ζ = 1/2": [118, 118, 118, 159, 159, 180, 180, 180, 201, 201, 201, 225, 504, 504, 504, 526, 526, 526, 550, 550, 550, 638, 638, 638]}}, "density_of_states": {"bin_width_cm-1": 40, "percent_of_modes": [0, 0, 8, 7, 15, 15, 5, 0, 0, 0, 0, 0, 17, 22, 4, 5, 2]}, "mean_frequency_cm-1": 362, "mean_frequency_by_element_cm-1": {"Ti": 222, "Ta": 129, "N": 526}, "debye_temperature_of_the_mean_frequency_K": 695, "widest_gap_cm-1": 218, "branch_groups": [{"branches": 12, "range_cm-1": [0, 264], "kinetic_energy_percent": {"Ti": 70, "Ta": 24}}, {"branches": 12, "range_cm-1": [482, 651], "kinetic_energy_percent": {"N": 95}}], "zero_point_energy_meV_per_atom": 67.4, "vibrational_free_energy_meV_per_atom": {"50 K": 67, "100 K": 66, "200 K": 58, "298 K": 42, "600 K": -41, "1000 K": -208}, "vibrational_entropy_J_per_K_mol_atoms": {"50 K": 0.8, "100 K": 4.2, "200 K": 11.9, "298 K": 18.6, "600 K": 33.5, "1000 K": 45.7}, "isochoric_heat_capacity_J_per_K_mol_atoms": {"50 K": 2.5, "100 K": 7.7, "200 K": 14.8, "298 K": 18.9, "600 K": 23.1, "1000 K": 24.2}, "isochoric_specific_heat_at_298_K_J_per_g_K": 0.398, "mean_on_site_force_constant_N_per_m": {"Ti": 158, "Ta": 232, "N": 235}, "rms_displacement_along_one_axis_at_298_K_Å": {"Ti": 0.064, "Ta": 0.055, "N": 0.059}, "rms_displacement_along_one_axis_at_0_K_Å": {"Ti": 0.042, "Ta": 0.028, "N": 0.05}}, "ground_state": {"method": "r²SCAN", "program": "dft", "energy_above_hull_meV_per_atom": 64, "magnetic_order": "none"}, "notes_on_the_results": {"notes": ["The zone's boundary is listed only where a wave doubles the cell. The softest mode there has 96% of its kinetic energy on Ta. Ta moves furthest."]}, "run_times": {"this_property": ["r²SCAN single point (8 atoms, 1,024 k-points): 18 s on 4 vCPUs (Intel Xeon).", "r²SCAN single point, 14 runs: from 14 s (8 atoms, 1,024 k-points) to 74 s (32 atoms, 256 k-points) on 16 vCPUs (AMD EPYC), summing to 7.8 min.", "phonopy, phonon spectrum and thermal properties from given force constants (8 atoms): 1 s on 4 vCPUs (Intel Xeon).", "phonopy, phonon density of states from given force constants (8 atoms): 2 s on 4 vCPUs (Intel Xeon).", "phonopy, phonon dispersion from given force constants (8 atoms): 1 s on 4 vCPUs (Intel Xeon).", "Together these used 2.1 vCPU-hours."]}}